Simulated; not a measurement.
{"formula": "MgTiO3", "space_group": "R3c", "property": "spontaneous polarisation and its reversal", "method": {"name": "r²SCAN, by the Berry phase along a path from a relaxed non-polar structure, at 0 K", "program": "The DFT code, with our own scripts for that structure, the path, the branch and the barrier", "known_error": "In our tests on 22 ferroelectric phases, the polarisation at 0 K was typically 28% from the one measured at finite temperature and usually too high, by half or more in all five with barriers under 5 meV per atom. At worst it was 6.6 times the measured one in SrBi₂Ta₂O₉ and 3.5 times in Sn₂P₂S₆, or 1.9 and 2.3 times other published values, which we took up only after seeing those misses. No measurement tests the barrier or the field."}, "notes": ["The polarisation is the change from the reference, a non-polar structure halfway to the reversed crystal, on the one branch that the Berry phase follows over 7 points of a path from there to the crystal, which are interpolated and not relaxed. It is the charge that this route carries, and one that moves other atoms, or turns whole molecules, can give another size or the opposite sign.", "The reference was relaxed with its symmetry held, and is given with its own axes, origin and order of sites.", "The shifts of the crystal's sites run from the reference to the crystal, and are measured from the mean of the O atoms.", "The reference is the top of the path. Another route could be easier.", "The ideal field comes from the path's steepest slope of the energy against the polarisation, with the whole crystal turning over at once. Real crystals switch at far lower fields, by moving the walls between domains, if they don't break down first.", "Of two possible references that were found, DFT was given only the one that a learned potential, PET-OMat, chose after relaxing each itself. No value here is the potential's.", "The remaining notes are on the crystal's structure and ground state.", "In a wide-gap oxide of Ti, V, Nb, Ta, Mo or W, the gap in r²SCAN is typically 0 to 15% below the measured edge of absorption, by our tests."], "caution": "The crystal's structure or ground state is in some doubt; see the notes after the results.", "values": {"spontaneous_polarisation_μC_per_cm2": 109, "switching_barrier_upper_bound_meV_per_atom": 105, "polar_well_depth_upper_bound_meV_per_atom": 105, "ideal_switching_field_upper_bound_MV_per_cm": 23.8, "its_components_along_the_axes_μC_per_cm2": {"c": 109}, "quanta_between_branches_μC_per_cm2": {"c": 216}, "shifts_along_the_polarisation_Å": {"Mg": 0.82, "Ti": 0.33, "O": 0.0}, "reference_band_gap_eV": 2.83, "reference_energy_above_the_crystal_meV_per_atom": 105, "reference_structure": {"space_group": "R-3c", "cell": {"a": 5.175, "c": 13.22}, "sites": [["Mg", "6a", 0, 0, 0.25], ["Ti", "6b", 0, 0, 0], ["O", "18e", 0.3817, 0, 0.25]]}}, "structure": {"cell": {"a": 5.069, "c": 13.743}, "sites": [["Mg", "6a", 0, 0, 0], ["Ti", "6a", 0, 0, 0.2141], ["O", "18b", 0.0425, 0.3465, 0.2734]], "relaxed_in": "r²SCAN", "starting_structure": "a calculated one from the Materials Cloud three-dimensional crystals database, as copied in the data set Massive Atomic Diversity"}, "ground_state": {"method": "r²SCAN", "program": "dft", "energy_above_hull_meV_per_atom": 21, "magnetic_order": "none"}, "notes_on_the_results": {"notes": ["The path has a gap at every point that was calculated.", "The remaining notes are on the crystal's structure and ground state.", "The crystal lies 21 meV per atom above another structure of this formula, a measured one (COD 9003758) in space group R-3."]}, "run_times": {"this_property": ["The learned potential PET-OMat, screening of polarisation-switching paths (10 atoms, 2 paths): 11 s on 4 vCPUs (AMD EPYC).", "r²SCAN relaxation (10 atoms, 108 k-points, 6 steps): 18 s on 4 vCPUs (AMD EPYC).", "r²SCAN single point (10 atoms, 7×7×7 k-mesh): 4 s on 4 vCPUs (AMD EPYC).", "r²SCAN single point with band energies, 2 runs (10 atoms, 108 k-points): 2 s (bands at 8 k-points) and 4 s (bands at 66 k-points) on 4 vCPUs (AMD EPYC).", "r²SCAN single point with Berry-phase polarisation, 7 runs (10 atoms, 5×5×5 k-mesh): 5 to 11 s each on 4 vCPUs (AMD EPYC), summing to 48 s.", "Together these used 5.8 vCPU-minutes."]}}